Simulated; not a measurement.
{"formula": "La3SbO3", "space_group": "C2/m", "property": "point defect", "of": {"defect": "Te on Sb's site"}, "method": {"name": "DD-RSH-CAM supercell at one k-point, with the atoms held where r²SCAN left them after a search in PBEsol, and corrected for its size", "program": "Our DFT code for the hybrid's energies, with VASP 6.6.1 for the search and the defect's orbitals, our DFT code for the band gap and the permittivities, and pydefect 0.10.1 for the correction", "known_error": "Seventeen donors' levels were 0.19 eV from measured ones on average, but the six deeper than 0.1 eV were 0.4 off and the worst 1.7. Those checks against measurement, and any on this hybrid's levels in the notes, took its energies from VASP, and weren't repeated with our DFT code's, which are used here."}, "notes": ["Charges from +1 to −1 were calculated, in a supercell of 70 atoms whose images lie 12.4 Å apart. There, at one mean-value k-point, away from Γ, VASP relaxed eleven defect structures with PBEsol, and then, with r²SCAN, the best at each charge that the defect held. A relaxation stops, often at its first step in the second functional, once it is predicted to gain under 4 meV more in the first or 8 meV in the second, and that gain is counted. One that runs out of steps may have up to 50 meV left. The size correction (after Kumagai and Oba) uses a static permittivity of 23 to 31 by axis.", "Only the nearest neighbours are listed, so longer bonds may be left out."], "caution": "Some of these results are doubtful; see the notes after them.", "structure": {"cell": {"a": 13.893, "b": 4.123, "c": 12.379, "beta": 118.66}, "sites": [["La", "4i", 0.1192, 0, 0.4442], ["La", "4i", 0.1279, 0, 0.8989], ["La", "4i", 0.3462, 0, 0.7933], ["Sb", "4i", 0.377, 0, 0.317], ["O", "4i", 0.064, 0, 0.2024], ["O", "4i", 0.3104, 0, 0.589], ["O", "4i", 0.3392, 0, 0.9883]], "relaxed_in": "r²SCAN", "starting_structure": "a measured one from the Crystallography Open Database"}, "values": {"host_band_gap_eV": 1.42, "stable_charges": [1, 0, -1], "transition_levels": [{"charges": "+1/0", "above_valence_band_eV": 0.75, "below_conduction_band_eV": 0.67}, {"charges": "0/-1", "above_valence_band_eV": 0.94, "below_conduction_band_eV": 0.48}]}, "ground_state": {"method": "r²SCAN", "program": "our DFT code", "energy_above_hull_meV_per_atom": 0, "magnetic_order": "none"}, "notes_on_the_results": {"notes": ["VASP then ran DD-RSH-CAM on three of the defect's structures and on the perfect cell, with the atoms held. Those are the states that were stable in r²SCAN or might become so, and the hybrid hasn't tested any other charge. The valence-band top is the perfect cell's highest level, moved by r²SCAN's step from its k-point to the true top, and the gap of 1.4 eV is DD-RSH-CAM's by our DFT code. These values leave out spin–orbit coupling, which narrows the ground state's gap by 0.03 eV. DD-RSH-CAM's share of exact exchange falls from 100% at short range to 12% at long range, which is the inverse of the crystal's electronic permittivity, and is half way between at 0.4 Å. Our DFT code then ran each of VASP's DD-RSH-CAM supercells again, with its own PAW files, starting from VASP's spins, and sought no other spin. The hybrid's energies and forces, the potentials for its size corrections and the perfect cell's levels are all our DFT code's. VASP's runs give only the shapes and heights of the defect's orbitals, which decide whether a state counts, and the atoms' shares of the spin.", "As the Fermi level rises through the gap, the defect's charge goes from +1 to 0, then −1. (+1/0) lies 0.75 eV above the valence-band top and 0.67 eV below the conduction-band bottom. (0/−1) lies 0.94 eV above the valence-band top and 0.48 eV below the conduction-band bottom.", "Counting from the valence-band top, the study from r²SCAN's energies, in HSE06's gap of 1.3 eV, has (+1/0) at 0.63 eV; (0/−1) at 0.88 eV. That puts (+1/0) 0.67 eV and (0/−1) 0.41 eV below HSE06's conduction-band bottom.", "At a charge of +1, it has 8 La at 3.39 to 3.64 Å, 10 O at 3.82 to 4.05 Å and 2 Sb at 4.09 Å, where Sb had 8 La at 3.35 to 3.60 Å, 10 O at 3.84 to 4.08 Å and 2 Sb at 4.12 Å. At a charge of 0, with one unpaired electron and 55% of the atoms' spin on two La and two O, it has 8 La at 3.37 to 3.64 Å, 10 O at 3.80 to 4.04 Å and 1 Sb at 4.09 Å, where Sb had 8 La at 3.35 to 3.60 Å, 10 O at 3.84 to 4.08 Å and 1 Sb at 4.12 Å. At a charge of −1, it has 8 La at 3.36 to 3.65 Å, 10 O at 3.79 to 4.06 Å and 1 Sb at 4.07 Å, where Sb had 8 La at 3.35 to 3.60 Å, 10 O at 3.84 to 4.08 Å and 1 Sb at 4.12 Å.", "Much of the conduction-band bottom lies on La, whose 4f levels r²SCAN misplaces, so the defect's levels are less sure than usual. Not every starting structure settled in the search for a distortion that traps an electron at a charge of +1, so a lower state at a charge of 0 may have been missed.", "The charge 0 is stable by only 0.09 eV, which is within this method's error, so it may not be stable at all. In the study in r²SCAN, the last electron at a charge of −1 is bound hardly more deeply, if at all, than one that traps itself in the perfect crystal, which gains perhaps 0.42 eV with its self-interaction avoided. So it may belong or pass to the host, and that charge may not be stable. In our tests on nine oxides of Zn, Cd or main-group metals, DD-RSH-CAM's gap was always wider than the measured one, by 0.7 eV on average. So this gap may be too wide, and levels may lie nearer one edge or both than is given.", "The remaining notes are on the crystal's structure and ground state.", "At its size, the gap in r²SCAN is typically 20 to 40% too narrow, by our tests, and can be under half the real one."]}, "run_times": {"this_property": ["Our DFT code, r²SCAN DFPT permittivity and Born charges with their ground state (14 atoms, 80 k-points, 405-point k-mesh for the density and further k-points of its own for the field's response): 2.8 min on 16 vCPUs (AMD EPYC).", "Our DFT code, RPA@r²SCAN dielectric matrix at one q-point with its ground state (14 atoms, 3 k-points, 1,298 empty bands, 150 eV screening cutoff): 30 s on 16 vCPUs (AMD EPYC).", "Our DFT code, DD-RSH-CAM single point (14 atoms, 54 k-points): 3.9 min on 16 vCPUs (AMD EPYC).", "Our DFT code, DD-RSH-CAM's screened stand-in single point with band energies (14 atoms, 54 k-points, bands at 4 k-points): 5.1 min on 16 vCPUs (AMD EPYC).", "Our DFT code, HSE06 single point with band energies (14 atoms, 54 k-points, bands at 4 k-points): 6.5 min on 16 vCPUs (AMD EPYC).", "Our DFT code, r²SCAN single point with band energies (14 atoms, 100 k-points, bands at 4 k-points): 23 s on 4 vCPUs (AMD EPYC).", "Our DFT code, r²SCAN DFPT Γ-point phonons, permittivity and Born charges with their ground state (14 atoms, 80 k-points, 405-point k-mesh for the density and further k-points of its own for the field's response): 3.0 min on 16 vCPUs (AMD EPYC).", "pydefect, finite-size charge corrections, 21 runs: 2 to 4 s each on 4 vCPUs, summing to 47 s.", "Our DFT code, DD-RSH-CAM single point of a supercell, 4 runs (70 atoms, 1 k-point): from 6.5 min to 13 min (spin-polarised) on 4 vCPUs (Intel Xeon), summing to 33 min.", "Its runs, timed or not, include those on the perfect crystal, and the semilocal search for the defect's structures."]}}